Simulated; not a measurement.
{"formula": "Sc3Sn5", "space_group": "Fddd", "property": "Mössbauer parameters", "of": {"nucleus": "119Sn"}, "method": {"name": "r²SCAN", "program": "dft", "known_error": "In our tests its isomer shifts missed 27 measured ones by 0.12 mm/s on average, and its splittings were typically a quarter off, and too large for tin(II)."}, "notes": ["The parameters are for atoms at rest. Velocities are for the γ ray of 23.87 keV. The splitting has the sign of eQVzz, for the excited level's tabulated quadrupole moment Q of −132 mb (Stone, IAEA, INDC(NDS)-0833, 2021). A site's number counts its element's sites in the structure's order.", "The isomer shift is against CaSnO₃ or SnO₂, from the density at the nucleus by a straight line that is fitted to the measured shifts of 27 sites. How well it ranks similar crystals hasn't been tested.", "Spin–orbit coupling is left out, which can move the gradients at and beside Sn. In our tests it moved some heavy elements' by next to nothing, and Bi's in Bi₂Se₃ by over half.", "Where the asymmetry is near 1, the signs and Vzz's axis say little."], "values": {"sites": {"Sn1": {"isomer_shift_mm_per_s": 2.28, "quadrupole_splitting_mm_per_s": -2.54, "Vzz_1e21_V_per_m2": 30.5, "asymmetry": 0.11, "Vzz_axis": "along b"}, "Sn2": {"isomer_shift_mm_per_s": 2.04, "quadrupole_splitting_mm_per_s": 1.42, "Vzz_1e21_V_per_m2": -15.3, "asymmetry": 0.88, "Vzz_axis": "at 87° to its shortest bond (to Sn)"}}, "mean_isomer_shift_mm_per_s": 2.09}, "structure": {"origin_choice": 2, "cell": {"a": 5.905, "b": 15.385, "c": 17.345}, "sites": [["Sc", "8a", 0.125, 0.125, 0.125], ["Sc", "16g", 0.125, 0.125, 0.453], ["Sn", "8b", 0.125, 0.125, 0.625], ["Sn", "32h", 0.0774, 0.0315, 0.2995]], "relaxed_in": "r²SCAN", "starting_structure": "a guess, made by putting other elements into a known structure and scaling its cell"}, "ground_state": {"method": "r²SCAN", "program": "dft", "energy_above_hull_meV_per_atom": 144, "magnetic_order": "none"}, "notes_on_the_results": {"notes": ["By Löwdin's projections, Sn1's valence shell holds 1.46 s and 2.82 p electrons, of which the p orbital along the axis of Vzz holds 0.69 electrons, and the two across it 1.07 each on average; Sn2's valence shell holds 1.43 s and 2.98 p electrons, of which the p orbital along the axis of Vzz holds 1.19 electrons, and the two across it 0.90 each on average. These counts move charge from anions to cations, so they compare only between sites with like neighbours, and to about 0.03 electron. In our tests such counts followed large changes of a gradient, but not always those of about 10%. In a few test crystals an s electron was worth about +3.6 mm/s of shift, and a p electron −0.4.", "The remaining notes are on the crystal's structure and ground state.", "The crystal's relaxation began in space group Fdd2 with 16 atoms in the primitive cell, and ended within 0.03 Å of the higher symmetry of space group Fddd."]}, "run_times": {"this_property": ["r²SCAN single point with electric field gradients, 2 runs (16 atoms): 17 s (324 k-points) and 44 s (648 k-points) on 16 vCPUs (AMD EPYC).", "r²SCAN single point (16 atoms, 324 k-points): 53 s on 16 vCPUs (Intel Xeon).", "Together these used 30 vCPU-minutes."]}}